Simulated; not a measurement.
{"formula": "Lu5Co4Si14", "space_group": "P2_1/c", "property": "relaxed structure and formation energy", "method": {"name": "r²SCAN", "program": "dft", "known_error": "On magnetic metals in our tests, it missed measured formation enthalpies by 0.08 eV per atom and volumes by 2% on average. Its competing phases and elements may have used any of our builds. Put on one zero, their energies agreed within 0.13 meV per atom in nine of ten, but about one magnetic run in fifty ended in another state."}, "notes": ["A learned potential took the relaxation's first steps, and DFT finished it. No distortion of lower symmetry was looked for, except any that an order of spins or orbitals brings, so the crystal may be unstable against one.", "The hull is built from a list of measured and predicted phases of these elements, in the same method. Most of those were relaxed by a learned potential and then loosely by DFT, which in a few left the potential's cell as it was.", "In our tests the cohesive energies of 22 transition metals missed by 0.4 eV per atom on average, and a compound carries its elements' errors in proportion.", "The states at the Fermi level are averaged over about 0.1 eV.", "A label such as Lu1 counts that element's sites, in the structure's order.", "The formation energy is relative to hcp Lu (ferromagnetic in r²SCAN, unlike the real metal; the moments lower that metal by about 25 meV per Lu atom), ferromagnetic fcc Co (lower in r²SCAN than its usual form) and diamond Si.", "Our list of phases has no other structure of this formula, so none was compared.", "r²SCAN puts the magnetic metals Cr, Fe and Co too low in energy beside many of their compounds, so one that has been made can seem unstable, most of all where that element is among its competing phases. In our tests, the formation energies of CoSb, Co₂P, Zr₂Co, HfCo₂, FeGe, FeSi and Cr₃Si lay about 0.1 to 0.2 eV per atom above measured ones, but those of Pt's alloys with Cr or Fe (CrPt₃, FePt, FePt₃ and Fe₃Pt) lay about as far below.", "r²SCAN can give a metal moments that are too large, or that the real one lacks, and can choose the wrong order."], "caution": "Some of these results are doubtful; see the notes after them.", "structure": {"cell": {"a": 12.201, "b": 7.692, "c": 7.638, "beta": 98.8}, "sites": [["Lu", "2a", 0, 0, 0], ["Lu", "4e", 0.3651, 0.2481, 0.3422], ["Lu", "4e", 0.3654, 0.7491, 0.3399], ["Co", "4e", 0.0003, 0.6275, 0.8718], ["Co", "4e", 0.25, 0.5002, 0.5608], ["Si", "4e", 0.0001, 0.1648, 0.3354], ["Si", "4e", 0.178, 0.2266, 0.5499], ["Si", "4e", 0.1783, 0.0058, 0.7693], ["Si", "4e", 0.1786, 0.5059, 0.8175], ["Si", "4e", 0.1782, 0.7264, 0.038], ["Si", "4e", 0.4395, 0.0005, 0.1087], ["Si", "4e", 0.4413, 0.0003, 0.6125]], "relaxed_in": "r²SCAN", "before_relaxation": {"source": "a calculated one from the Materials Project", "space_group": "P2_1/c", "cell": {"a": 12.227, "b": 7.703, "c": 7.635, "beta": 98.75}, "sites": [["Lu", "2a", 0, 0, 0], ["Lu", "4e", 0.3644, 0.248, 0.3421], ["Lu", "4e", 0.3647, 0.7491, 0.3398], ["Co", "4e", 0.0003, 0.6278, 0.871], ["Co", "4e", 0.25, 0.5002, 0.5608], ["Si", "4e", 0, 0.1645, 0.336], ["Si", "4e", 0.1774, 0.2264, 0.5499], ["Si", "4e", 0.1777, 0.0058, 0.7689], ["Si", "4e", 0.1781, 0.5059, 0.8179], ["Si", "4e", 0.1776, 0.7262, 0.0378], ["Si", "4e", 0.4393, 0.0007, 0.1084], ["Si", "4e", 0.4418, 0.0003, 0.613]]}}, "values": {"formation_energy_eV_per_atom": -0.609, "energy_above_hull_meV_per_atom": 0, "cohesive_energy_eV_per_atom": 5.21, "band_gap_eV": 0.0, "states_at_fermi_level_per_eV_per_atom": 0.27, "unenhanced_sommerfeld_coefficient_mJ_per_K2_per_mol_of_atoms": 0.64, "density_g_per_cm3": 7.05, "volume_Å3_per_atom": 15.4, "magnetic_order": "ferromagnetic", "kind_of_order_is_decided_in_this_method": false, "net_moment_μB_per_formula_unit": 1.23, "dimensions_of_bonding": 3, "is_polar": false, "nearest_neighbours_Å": {"Co–Si": 2.25, "Si–Si": 2.38, "Lu–Si": 2.84}, "neighbours": {"Lu1": "12 Si at 2.86 to 3.01 Å and 6 Co (2 at 3.00, 2 at 3.01 and 2 at 3.03 Å)", "Lu2 and Lu3": "10 Si at 2.84 to 3.05 Å and 2 Co at 3.04 to 3.05 Å", "Co1": "7 Si at 2.25 to 2.46 Å, 1 Co at 2.77 Å and 2 Lu at 3.00 and 3.03 Å", "Co2": "5 Si (2 at 2.26 and 3 at 2.28 Å) and 5 Lu (1 at 3.01, 2 at 3.04 and 2 at 3.05 Å)", "Si1": "3 Co (1 at 2.25, 1 at 2.26 and 1 at 2.27 Å), 4 Si at 2.56 Å and 2 Lu at 2.86 and 2.87 Å", "Si2, Si3, Si4 and Si5": "2 Co at 2.26 to 2.46 Å, 3 Si at 2.39 to 2.56 Å and 3 Lu at 2.93 to 3.01 Å [2 more Si at 2.96 to 2.97 Å]", "Si6": "1 Co at 2.28 Å, 2 Si at 2.38 and 2.39 Å and 6 Lu at 2.85 to 3.05 Å", "Si7": "2 Si at 2.39 and 2.40 Å (107° apart) and 6 Lu at 2.84 to 3.02 Å"}, "shortest_distances_of_other_pairs_Å": {"Lu–Lu": 3.76}, "lowest_mixture_of_other_formulas": [{"formula": "LuCoSi3", "space_group": "Cmmm", "share_of_atoms": 0.87, "formation_energy_eV_per_atom": -0.595, "structure_is_from": "OQMD"}, {"formula": "Lu10Si17", "space_group": "Imm2", "share_of_atoms": 0.117, "formation_energy_eV_per_atom": -0.629, "structure_is_by_analogy": true}, {"formula": "Si", "share_of_atoms": 0.013}], "energy_above_that_mixture_meV_per_atom": -18}, "notes_on_the_results": {"notes": ["The relaxed crystal is itself among the listed phases, one from the Materials Project, and the Materials Project or the COD lists a sample in its space group.", "The magnetic order is undecided, since the lowest states are too close to rank with confidence."]}, "run_times": {"relaxation_and_ground_state": ["The learned potential PET-OMat, first guess at the structure, which DFT may not use (46 atoms): 8 s on 4 vCPUs (Intel Xeon).", "r²SCAN single point, 13 runs: from 29 s (46 atoms, 48 k-points, light settings) to 5.5 min (92 atoms, 70 k-points, spin-polarised) on 16 vCPUs, summing to 29 min.", "r²SCAN relaxation, 3 runs (spin-polarised): from 2.2 min (46 atoms, 140 k-points, 5 steps) to 4.7 min (46 atoms, 60 k-points, 5 steps) on 16 vCPUs, summing to 10 min.", "r²SCAN single point, 6 runs (spin-polarised, light settings): from 5.9 min (92 atoms, 30 k-points) to 64 min (92 atoms, 32 k-points) on 16 vCPUs, summing to 2.4 h.", "r²SCAN single point with band energies (46 atoms, 140 k-points, bands at 134 k-points, spin-polarised): 5.6 min on 16 vCPUs (Intel Xeon).", "Together these used 50 vCPU-hours."]}}